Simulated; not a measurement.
{"material": "amorphous Hf₀.₉Be₀.₁O₁.₉ on 4H-SiC", "family": "amorphous insulators on GaN and silicon carbide", "design": {"channel": "4H-SiC", "host": "Hf", "guest": "Be", "share": 0.1, "nitrogen": 0}, "what": "one periodic stack of amorphous Hf₀.₉Be₀.₁O₁.₉ and 4H-SiC(0001), with two interfaces", "formula": "Be3Hf29C120H24O73Si120", "method": "Quenched from the melt with the learned potential PET-MAD, and partly relaxed in r²SCAN with the channel's inner planes held. The barriers use this stack's line-up, HSE06 edges for the channel, and dielectric-dependent PBE0 edges for the vibrating glass. The channel is two mirrored halves, whose backs are capped with hydrogen and face each other across a gap.", "check_against_measurements": {"summary": "Barriers for holes were compared with 18 photoemission values from three groups, mostly of simple oxides on GaN. A change of insulator within one group's values was 0.63 eV off, against 1.03 eV for predicting no change, but among the metal oxides alone it was hardly better than predicting no change. Barriers for electrons failed the same check (1.6 eV off, no better than no change), and oxynitrides, the interface's own dipole and the other properties are unchecked.", "properties": {"barrier for holes": {"bar": "missed, with an error in a change of 0.63 eV, where 0.5 was allowed and predicting no change gives 1.03", "least_change_taken_as_resolved": "0.65 eV"}}, "failed": {"barrier for electrons": "an error in a change of 1.63 eV, against a bar of 0.50 and 1.60 for predicting no change"}}, "known_limit": "Against 12 measured cases on GaN and SiC, ten of this method's conduction edges were within about 0.8 eV, as often high as low. MgO's was about 3 eV too low, and that of an oxide of Al and Ti 1.5 eV too high. So a change in the barrier for electrons between insulators was no better than predicting none.", "caveats": ["By our own rule, a cell is partly crystallised if its cations' strongest Bragg peak is over half a perfect crystal's. Glassy ones have 0.15 to 0.4 of it, and some lie between.", "The hybrid's gaps of these glasses can miss those of real films by about 2 eV either way. Silica's is 9.9 eV against a measured 8.9 (Afanas'ev and Stesmans, 2000), and MgO's barriers on GaN are 2.3 eV for holes and 0.1 for electrons, against a measured 1.2 and 2.8 (Supardan and colleagues, 2019)."], "against_photoemission": "This very pair wasn't compared. In the check's HfO₂ on 4H-SiC, the insulator's conduction edge over the channel's valence edge is 0.23 eV above one group's measured value, and the barrier for holes is 0.57 eV above one group's measured value. This design may miss by another amount.", "quench_ps": 13.8, "partly_crystallised": false, "strongest_bragg_peak_of_the_cations": 0.305, "barriers_ev": {"electrons": 0.442, "holes": 2.51}, "r2scan_gap_at_one_k_point_ev": 2.815, "largest_force_left_ev_angstrom": 0.106, "structure_from_learned_potential": {"lattice_angstrom": [[9.228, 5.328, 0.0], [-9.228, 5.328, 0.0], [0.0, 0.0, 43.217]], "sites_fractional": [["Si", 0.9977, 0.4987, 0.6341], ["Si", 0.1652, 0.833, 0.6363], ["Si", 0.9975, 0.9994, 0.6325], ["Si", 0.1642, 0.3303, 0.6349], ["Si", 0.3315, 0.6659, 0.6337], ["Si", 0.3336, 0.1696, 0.6334], ["Si", 0.5016, 0.5019, 0.6362], ["Si", 0.6644, 0.8322, 0.6329], ["Si", 0.4995, 0.0, 0.6362], ["Si", 0.6656, 0.3319, 0.6328], ["Si", 0.8347, 0.6697, 0.6327], ["Si", 0.8309, 0.1659, 0.6332], ["C", 0.1646, 0.6668, 0.6203], ["C", 0.3328, 0.9999, 0.6211], ["C", 0.1656, 0.1665, 0.6194], ["C", 0.332, 0.4979, 0.6208], ["C", 0.4985, 0.8344, 0.6197], ["C", 0.5001, 0.3351, 0.6195], ["C", 0.6662, 0.6669, 0.6192], ["C", 0.831, 0.9991, 0.619], ["C", 0.6636, 0.1644, 0.6194], ["C", 0.8324, 0.5005, 0.6194], ["C", 0.0018, 0.8347, 0.6193], ["C", 0.0, 0.3332, 0.6194], ["Si", 0.1661, 0.6669, 0.5763], ["Si", 0.3333, 0.9996, 0.5766], ["Si", 0.1666, 0.1669, 0.5757], ["Si", 0.333, 0.4993, 0.5765], ["Si", 0.4998, 0.834, 0.576], ["Si", 0.4999, 0.3339, 0.576], ["Si", 0.6662, 0.6663, 0.5758], ["Si", 0.8328, 0.9997, 0.5755], ["Si", 0.6655, 0.1657, 0.5759], ["Si", 0.8332, 0.5, 0.5757], ["Si", 0.0008, 0.8336, 0.5758], ["Si", 0.0004, 0.3336, 0.5759], ["C", 0.1667, 0.5, 0.5614], ["C", 0.3333, 0.8333, 0.5614], ["C", 0.1667, 1.0, 0.5614], ["C", 0.3333, 0.3333, 0.5614], ["C", 0.5, 0.6667, 0.5614], ["C", 0.5, 0.1667, 0.5614], ["C", 0.6667, 0.5, 0.5614], ["C", 0.8333, 0.8333, 0.5614], ["C", 0.6667, 1.0, 0.5614], ["C", 0.8333, 0.3333, 0.5614], ["C", 0.0, 0.6667, 0.5614], ["C", 0.0, 0.1667, 0.5614], ["Si", 0.1667, 0.5, 0.5176], ["Si", 0.3333, 0.8333, 0.5176], ["Si", 0.1667, 1.0, 0.5176], ["Si", 0.3333, 0.3333, 0.5176], ["Si", 0.5, 0.6667, 0.5176], ["Si", 0.5, 0.1667, 0.5176], ["Si", 0.6667, 0.5, 0.5176], ["Si", 0.8333, 0.8333, 0.5176], ["Si", 0.6667, 1.0, 0.5176], ["Si", 0.8333, 0.3333, 0.5176], ["Si", 0.0, 0.6667, 0.5176], ["Si", 0.0, 0.1667, 0.5176], ["C", 0.1667, 0.6667, 0.503], ["C", 0.3333, 0.0, 0.503], ["C", 0.1667, 0.1667, 0.503], ["C", 0.3333, 0.5, 0.503], ["C", 0.5, 0.8333, 0.503], ["C", 0.5, 0.3333, 0.503], ["C", 0.6667, 0.6667, 0.503], ["C", 0.8333, 0.0, 0.503], ["C", 0.6667, 0.1667, 0.503], ["C", 0.8333, 0.5, 0.503], ["C", 0.0, 0.8333, 0.503], ["C", 0.0, 0.3333, 0.503], ["Si", 0.1667, 0.6667, 0.4593], ["Si", 0.3333, 0.0, 0.4593], ["Si", 0.1667, 0.1667, 0.4593], ["Si", 0.3333, 0.5, 0.4593], ["Si", 0.5, 0.8333, 0.4593], ["Si", 0.5, 0.3333, 0.4593], ["Si", 0.6667, 0.6667, 0.4593], ["Si", 0.8333, 0.0, 0.4593], ["Si", 0.6667, 0.1667, 0.4593], ["Si", 0.8333, 0.5, 0.4593], ["Si", 0.0, 0.8333, 0.4593], ["Si", 0.0, 0.3333, 0.4593], ["C", 1.0, 0.5, 0.4449], ["C", 0.1667, 0.8333, 0.4449], ["C", 0.0, 0.0, 0.4449], ["C", 0.1667, 0.3333, 0.4449], ["C", 0.3333, 0.6667, 0.4449], ["C", 0.3333, 0.1667, 0.4449], ["C", 0.5, 0.5, 0.4449], ["C", 0.6667, 0.8333, 0.4449], ["C", 0.5, 1.0, 0.4449], ["C", 0.6667, 0.3333, 0.4449], ["C", 0.8333, 0.6667, 0.4449], ["C", 0.8333, 0.1667, 0.4449], ["Si", 1.0, 0.5, 0.4011], ["Si", 0.1667, 0.8333, 0.4011], ["Si", 0.0, 0.0, 0.4011], ["Si", 0.1667, 0.3333, 0.4011], ["Si", 0.3333, 0.6667, 0.4011], ["Si", 0.3333, 0.1667, 0.4011], ["Si", 0.5, 0.5, 0.4011], ["Si", 0.6667, 0.8333, 0.4011], ["Si", 0.5, 1.0, 0.4011], ["Si", 0.6667, 0.3333, 0.4011], ["Si", 0.8333, 0.6667, 0.4011], ["Si", 0.8333, 0.1667, 0.4011], ["C", 0.1667, 0.6667, 0.3865], ["C", 0.3333, 0.0, 0.3865], ["C", 0.1667, 0.1667, 0.3865], ["C", 0.3333, 0.5, 0.3865], ["C", 0.5, 0.8333, 0.3865], ["C", 0.5, 0.3333, 0.3865], ["C", 0.6667, 0.6667, 0.3865], ["C", 0.8333, 0.0, 0.3865], ["C", 0.6667, 0.1667, 0.3865], ["C", 0.8333, 0.5, 0.3865], ["C", 0.0, 0.8333, 0.3865], ["C", 0.0, 0.3333, 0.3865], ["H", 0.1667, 0.6667, 0.3617], ["H", 0.3333, 0.0, 0.3617], ["H", 0.1667, 0.1667, 0.3617], ["H", 0.3333, 0.5, 0.3617], ["H", 0.5, 0.8333, 0.3617], ["H", 0.5, 0.3333, 0.3617], ["H", 0.6667, 0.6667, 0.3617], ["H", 0.8333, 0.0, 0.3617], ["H", 0.6667, 0.1667, 0.3617], ["H", 0.8333, 0.5, 0.3617], ["H", 0.0, 0.8333, 0.3617], ["H", 0.0, 0.3333, 0.3617], ["Si", 0.0044, 0.5058, 0.0013], ["Si", 0.1723, 0.8364, 0.9999], ["Si", 0.0036, 0.0019, 0.9997], ["Si", 0.1716, 0.3366, 0.0002], ["Si", 0.3368, 0.6702, 0.9991], ["Si", 0.3353, 0.1709, 0.999], ["Si", 0.5014, 0.5029, 0.9985], ["Si", 0.6702, 0.838, 0.9995], ["Si", 0.5059, 0.0042, 0.0007], ["Si", 0.6732, 0.3388, 0.9986], ["Si", 0.8351, 0.6697, 0.9996], ["Si", 0.842, 0.1752, 0.9997], ["C", 0.1718, 0.6712, 0.0146], ["C", 0.3378, 0.0048, 0.0141], ["C", 0.1692, 0.1688, 0.0146], ["C", 0.3374, 0.5041, 0.0139], ["C", 0.5031, 0.836, 0.0146], ["C", 0.5036, 0.3366, 0.013], ["C", 0.6675, 0.6693, 0.0137], ["C", 0.8377, 0.005, 0.0138], ["C", 0.6727, 0.1721, 0.0136], ["C", 0.8356, 0.5035, 0.0148], ["C", 0.0035, 0.8349, 0.0139], ["C", 0.0054, 0.3381, 0.0148], ["Si", 0.1678, 0.6677, 0.0583], ["Si", 0.3339, 0.001, 0.058], ["Si", 0.1671, 0.1669, 0.0581], ["Si", 0.3344, 0.501, 0.0579], ["Si", 0.5003, 0.8334, 0.0582], ["Si", 0.5006, 0.3339, 0.0575], ["Si", 0.6663, 0.6668, 0.0578], ["Si", 0.8341, 0.001, 0.0579], ["Si", 0.6678, 0.1679, 0.0579], ["Si", 0.8333, 0.5005, 0.0582], ["Si", 0.0006, 0.8334, 0.0579], ["Si", 0.0007, 0.3337, 0.0584], ["C", 0.1667, 0.5, 0.0727], ["C", 0.3333, 0.8333, 0.0727], ["C", 0.1667, 1.0, 0.0727], ["C", 0.3333, 0.3333, 0.0727], ["C", 0.5, 0.6667, 0.0727], ["C", 0.5, 0.1667, 0.0727], ["C", 0.6667, 0.5, 0.0727], ["C", 0.8333, 0.8333, 0.0727], ["C", 0.6667, 1.0, 0.0727], ["C", 0.8333, 0.3333, 0.0727], ["C", 0.0, 0.6667, 0.0727], ["C", 0.0, 0.1667, 0.0727], ["Si", 0.1667, 0.5, 0.1165], ["Si", 0.3333, 0.8333, 0.1165], ["Si", 0.1667, 1.0, 0.1165], ["Si", 0.3333, 0.3333, 0.1165], ["Si", 0.5, 0.6667, 0.1165], ["Si", 0.5, 0.1667, 0.1165], ["Si", 0.6667, 0.5, 0.1165], ["Si", 0.8333, 0.8333, 0.1165], ["Si", 0.6667, 1.0, 0.1165], ["Si", 0.8333, 0.3333, 0.1165], ["Si", 0.0, 0.6667, 0.1165], ["Si", 0.0, 0.1667, 0.1165], ["C", 0.1667, 0.6667, 0.1311], ["C", 0.3333, 0.0, 0.1311], ["C", 0.1667, 0.1667, 0.1311], ["C", 0.3333, 0.5, 0.1311], ["C", 0.5, 0.8333, 0.1311], ["C", 0.5, 0.3333, 0.1311], ["C", 0.6667, 0.6667, 0.1311], ["C", 0.8333, 0.0, 0.1311], ["C", 0.6667, 0.1667, 0.1311], ["C", 0.8333, 0.5, 0.1311], ["C", 0.0, 0.8333, 0.1311], ["C", 0.0, 0.3333, 0.1311], ["Si", 0.1667, 0.6667, 0.1748], ["Si", 0.3333, 0.0, 0.1748], ["Si", 0.1667, 0.1667, 0.1748], ["Si", 0.3333, 0.5, 0.1748], ["Si", 0.5, 0.8333, 0.1748], ["Si", 0.5, 0.3333, 0.1748], ["Si", 0.6667, 0.6667, 0.1748], ["Si", 0.8333, 0.0, 0.1748], ["Si", 0.6667, 0.1667, 0.1748], ["Si", 0.8333, 0.5, 0.1748], ["Si", 0.0, 0.8333, 0.1748], ["Si", 0.0, 0.3333, 0.1748], ["C", 1.0, 0.5, 0.1892], ["C", 0.1667, 0.8333, 0.1892], ["C", 0.0, 0.0, 0.1892], ["C", 0.1667, 0.3333, 0.1892], ["C", 0.3333, 0.6667, 0.1892], ["C", 0.3333, 0.1667, 0.1892], ["C", 0.5, 0.5, 0.1892], ["C", 0.6667, 0.8333, 0.1892], ["C", 0.5, 1.0, 0.1892], ["C", 0.6667, 0.3333, 0.1892], ["C", 0.8333, 0.6667, 0.1892], ["C", 0.8333, 0.1667, 0.1892], ["Si", 1.0, 0.5, 0.233], ["Si", 0.1667, 0.8333, 0.233], ["Si", 0.0, 0.0, 0.233], ["Si", 0.1667, 0.3333, 0.233], ["Si", 0.3333, 0.6667, 0.233], ["Si", 0.3333, 0.1667, 0.233], ["Si", 0.5, 0.5, 0.233], ["Si", 0.6667, 0.8333, 0.233], ["Si", 0.5, 1.0, 0.233], ["Si", 0.6667, 0.3333, 0.233], ["Si", 0.8333, 0.6667, 0.233], ["Si", 0.8333, 0.1667, 0.233], ["C", 0.1667, 0.6667, 0.2476], ["C", 0.3333, 0.0, 0.2476], ["C", 0.1667, 0.1667, 0.2476], ["C", 0.3333, 0.5, 0.2476], ["C", 0.5, 0.8333, 0.2476], ["C", 0.5, 0.3333, 0.2476], ["C", 0.6667, 0.6667, 0.2476], ["C", 0.8333, 0.0, 0.2476], ["C", 0.6667, 0.1667, 0.2476], ["C", 0.8333, 0.5, 0.2476], ["C", 0.0, 0.8333, 0.2476], ["C", 0.0, 0.3333, 0.2476], ["H", 0.1667, 0.6667, 0.2724], ["H", 0.3333, 0.0, 0.2724], ["H", 0.1667, 0.1667, 0.2724], ["H", 0.3333, 0.5, 0.2724], ["H", 0.5, 0.8333, 0.2724], ["H", 0.5, 0.3333, 0.2724], ["H", 0.6667, 0.6667, 0.2724], ["H", 0.8333, 0.0, 0.2724], ["H", 0.6667, 0.1667, 0.2724], ["H", 0.8333, 0.5, 0.2724], ["H", 0.0, 0.8333, 0.2724], ["H", 0.0, 0.3333, 0.2724], ["Hf", 0.3305, 0.2151, 0.8059], ["O", 0.8416, 0.6786, 0.6707], ["O", 0.9627, 0.1303, 0.8394], ["O", 0.161, 0.8302, 0.6743], ["O", 0.7848, 0.2037, 0.9033], ["Hf", 0.779, 0.5068, 0.702], ["O", 0.8745, 0.9957, 0.9019], ["O", 0.1903, 0.8492, 0.9614], ["O", 0.0208, 0.5126, 0.8036], ["Hf", 0.1543, 0.8345, 0.7205], ["O", 0.1291, 0.0637, 0.7851], ["O", 0.2511, 0.7113, 0.8771], ["O", 0.2956, 0.0577, 0.7215], ["O", 0.1219, 0.4284, 0.9106], ["Hf", 0.3076, 0.4787, 0.7605], ["O", 0.4974, 0.3891, 0.9059], ["O", 0.4499, 0.4208, 0.7805], ["O", 0.0669, 0.7405, 0.8393], ["O", 0.6779, 0.8884, 0.7277], ["O", 0.7127, 0.6469, 0.7196], ["O", 0.6, 0.9591, 0.7836], ["O", 0.3452, 0.8203, 0.7311], ["O", 0.6655, 0.3288, 0.6708], ["Hf", 0.4795, 0.7875, 0.7033], ["O", 0.8399, 0.9693, 0.7794], ["O", 0.8527, 0.19, 0.9607], ["O", 0.4576, 0.3594, 0.837], ["O", 0.9847, 0.4859, 0.6719], ["Hf", 0.9788, 0.3117, 0.8236], ["Hf", 0.8936, 0.6727, 0.8747], ["Hf", 0.6483, 0.0977, 0.8678], ["Hf", 0.5358, 0.5185, 0.8688], ["O", 0.5131, 0.001, 0.9627], ["Hf", 0.2711, 0.9231, 0.8657], ["O", 0.1873, 0.1745, 0.9048], ["Hf", 0.5022, 0.1751, 0.7046], ["O", 0.4981, 0.4937, 0.9595], ["O", 0.1969, 0.0434, 0.8399], ["Be", 0.5396, 0.5251, 0.7089], ["O", 0.8322, 0.3573, 0.7226], ["Be", 0.2213, 0.5377, 0.884], ["O", 0.5014, 0.0027, 0.6751], ["Be", 0.7044, 0.9443, 0.7605], ["O", 0.1401, 0.4603, 0.8508], ["O", 0.1474, 0.3089, 0.6736], ["Hf", 0.9556, 0.4801, 0.7591], ["O", 0.3403, 0.6767, 0.6711], ["Hf", 0.6788, 0.5068, 0.9345], ["O", 0.6483, 0.9342, 0.8481], ["Hf", 0.6613, 0.1926, 0.783], ["Hf", 0.0293, 0.0453, 0.8722], ["O", 0.0215, 0.9239, 0.7236], ["O", 0.7384, 0.4085, 0.7789], ["O", 0.7416, 0.5346, 0.8446], ["O", 0.1558, 0.3277, 0.7949], ["Hf", 0.9764, 0.3183, 0.6985], ["Hf", 0.8212, 0.8477, 0.7032], ["O", 0.0039, 0.5071, 0.9641], ["Hf", 0.024, 0.1597, 0.7655], ["O", 0.1833, 0.3403, 0.9629], ["O", 0.8855, 0.2486, 0.7771], ["Hf", 0.3024, 0.3758, 0.9254], ["Hf", 0.9333, 0.3836, 0.9279], ["O", 0.162, 0.8241, 0.7728], ["O", 0.3329, 0.1798, 0.6715], ["O", 0.8324, 0.171, 0.6706], ["O", 0.9703, 0.6341, 0.7294], ["O", 0.6856, 0.3524, 0.9602], ["O", 0.3173, 0.6593, 0.7873], ["Hf", 0.0382, 0.8593, 0.8038], ["O", 0.6617, 0.8306, 0.6713], ["O", 0.3381, 0.8647, 0.8239], ["O", 0.6776, 0.8527, 0.9619], ["O", 0.7166, 0.654, 0.8959], ["O", 0.5784, 0.1228, 0.7409], ["O", 0.9919, 0.9966, 0.6705], ["O", 0.0613, 0.8778, 0.8923], ["O", 0.5656, 0.3816, 0.718], ["Hf", 0.6603, 0.5272, 0.8021], ["O", 0.5116, 0.511, 0.673], ["Hf", 0.1624, 0.1354, 0.7025], ["O", 0.9644, 0.1363, 0.7206], ["O", 0.1095, 0.4485, 0.7391], ["Hf", 0.3845, 0.85, 0.9337], ["O", 0.8996, 0.8563, 0.8439], ["O", 0.4682, 0.0916, 0.8617], ["O", 0.8191, 0.6619, 0.962], ["Hf", 0.1976, 0.648, 0.8288], ["Hf", 0.3799, 0.8774, 0.7785], ["O", 0.0107, 0.9959, 0.9619], ["O", 0.3216, 0.1686, 0.9606], ["O", 0.2251, 0.2738, 0.7391], ["Hf", 0.747, 0.0116, 0.9312], ["O", 0.5923, 0.6584, 0.8257], ["O", 0.5617, 0.9301, 0.9064], ["O", 0.4402, 0.5961, 0.7255], ["O", 0.3175, 0.9696, 0.9111], ["O", 0.7579, 0.2303, 0.8304], ["Hf", 0.7395, 0.8668, 0.821], ["O", 0.8676, 0.5176, 0.9062], ["Hf", 0.1684, 0.0039, 0.9354], ["O", 0.445, 0.1234, 0.7929], ["O", 0.3397, 0.681, 0.9611], ["O", 0.8372, 0.7149, 0.7903], ["O", 0.3694, 0.5285, 0.8887]]}, "structure_after_r2scan": {"lattice_angstrom": [[9.228, 5.328, 0.0], [-9.228, 5.328, 0.0], [0.0, 0.0, 43.217]], "sites_fractional": [["Si", 0.9959, 0.4966, 0.6344], ["Si", 0.1641, 0.8309, 0.6361], ["Si", 0.9961, 0.997, 0.6325], ["Si", 0.1631, 0.3285, 0.635], ["Si", 0.3304, 0.6639, 0.6339], ["Si", 0.3324, 0.1675, 0.6335], ["Si", 0.5008, 0.5, 0.6363], ["Si", 0.6628, 0.8302, 0.6332], ["Si", 0.4981, 0.9991, 0.6358], ["Si", 0.6642, 0.3298, 0.6327], ["Si", 0.8334, 0.668, 0.6327], ["Si", 0.829, 0.1636, 0.6331], ["C", 0.1635, 0.6646, 0.6206], ["C", 0.3312, 0.9983, 0.6209], ["C", 0.1644, 0.1646, 0.6196], ["C", 0.3312, 0.4964, 0.621], ["C", 0.4972, 0.8326, 0.62], ["C", 0.4988, 0.3333, 0.6196], ["C", 0.6652, 0.6654, 0.6194], ["C", 0.8297, 0.9973, 0.6191], ["C", 0.663, 0.1632, 0.6192], ["C", 0.8313, 0.499, 0.6196], ["C", 0.0006, 0.8327, 0.6193], ["C", 0.9988, 0.3316, 0.6197], ["Si", 0.1659, 0.6663, 0.5764], ["Si", 0.3329, 0.9993, 0.5765], ["Si", 0.1664, 0.1666, 0.5758], ["Si", 0.3328, 0.4989, 0.5766], ["Si", 0.4996, 0.8337, 0.5761], ["Si", 0.4997, 0.3336, 0.576], ["Si", 0.666, 0.6661, 0.5759], ["Si", 0.8324, 0.9993, 0.5756], ["Si", 0.6655, 0.1655, 0.5758], ["Si", 0.833, 0.4998, 0.5758], ["Si", 0.0006, 0.8333, 0.5758], ["Si", 0.0003, 0.3334, 0.576], ["C", 0.1667, 0.5, 0.5614], ["C", 0.3333, 0.8333, 0.5614], ["C", 0.1667, 1.0, 0.5614], ["C", 0.3333, 0.3333, 0.5614], ["C", 0.5, 0.6667, 0.5614], ["C", 0.5, 0.1667, 0.5614], ["C", 0.6667, 0.5, 0.5614], ["C", 0.8333, 0.8333, 0.5614], ["C", 0.6667, 1.0, 0.5614], ["C", 0.8333, 0.3333, 0.5614], ["C", 0.0, 0.6667, 0.5614], ["C", 0.0, 0.1667, 0.5614], ["Si", 0.1667, 0.5, 0.5176], ["Si", 0.3333, 0.8333, 0.5176], ["Si", 0.1667, 1.0, 0.5176], ["Si", 0.3333, 0.3333, 0.5176], ["Si", 0.5, 0.6667, 0.5176], ["Si", 0.5, 0.1667, 0.5176], ["Si", 0.6667, 0.5, 0.5176], ["Si", 0.8333, 0.8333, 0.5176], ["Si", 0.6667, 1.0, 0.5176], ["Si", 0.8333, 0.3333, 0.5176], ["Si", 0.0, 0.6667, 0.5176], ["Si", 0.0, 0.1667, 0.5176], ["C", 0.1667, 0.6667, 0.503], ["C", 0.3333, 0.0, 0.503], ["C", 0.1667, 0.1667, 0.503], ["C", 0.3333, 0.5, 0.503], ["C", 0.5, 0.8333, 0.503], ["C", 0.5, 0.3333, 0.503], ["C", 0.6667, 0.6667, 0.503], ["C", 0.8333, 0.0, 0.503], ["C", 0.6667, 0.1667, 0.503], ["C", 0.8333, 0.5, 0.503], ["C", 0.0, 0.8333, 0.503], ["C", 0.0, 0.3333, 0.503], ["Si", 0.1667, 0.6667, 0.4593], ["Si", 0.3333, 0.0, 0.4593], ["Si", 0.1667, 0.1667, 0.4593], ["Si", 0.3333, 0.5, 0.4593], ["Si", 0.5, 0.8333, 0.4593], ["Si", 0.5, 0.3333, 0.4593], ["Si", 0.6667, 0.6667, 0.4593], ["Si", 0.8333, 0.0, 0.4593], ["Si", 0.6667, 0.1667, 0.4593], ["Si", 0.8333, 0.5, 0.4593], ["Si", 0.0, 0.8333, 0.4593], ["Si", 0.0, 0.3333, 0.4593], ["C", 1.0, 0.5, 0.4449], ["C", 0.1667, 0.8333, 0.4449], ["C", 0.0, 0.0, 0.4449], ["C", 0.1667, 0.3333, 0.4449], ["C", 0.3333, 0.6667, 0.4449], ["C", 0.3333, 0.1667, 0.4449], ["C", 0.5, 0.5, 0.4449], ["C", 0.6667, 0.8333, 0.4449], ["C", 0.5, 1.0, 0.4449], ["C", 0.6667, 0.3333, 0.4449], ["C", 0.8333, 0.6667, 0.4449], ["C", 0.8333, 0.1667, 0.4449], ["Si", 1.0, 0.5, 0.4011], ["Si", 0.1667, 0.8333, 0.4011], ["Si", 0.0, 0.0, 0.4011], ["Si", 0.1667, 0.3333, 0.4011], ["Si", 0.3333, 0.6667, 0.4011], ["Si", 0.3333, 0.1667, 0.4011], ["Si", 0.5, 0.5, 0.4011], ["Si", 0.6667, 0.8333, 0.4011], ["Si", 0.5, 1.0, 0.4011], ["Si", 0.6667, 0.3333, 0.4011], ["Si", 0.8333, 0.6667, 0.4011], ["Si", 0.8333, 0.1667, 0.4011], ["C", 0.1667, 0.6667, 0.3865], ["C", 0.3333, 0.0, 0.3865], ["C", 0.1667, 0.1667, 0.3865], ["C", 0.3333, 0.5, 0.3865], ["C", 0.5, 0.8333, 0.3865], ["C", 0.5, 0.3333, 0.3865], ["C", 0.6667, 0.6667, 0.3865], ["C", 0.8333, 0.0, 0.3865], ["C", 0.6667, 0.1667, 0.3865], ["C", 0.8333, 0.5, 0.3865], ["C", 0.0, 0.8333, 0.3865], ["C", 0.0, 0.3333, 0.3865], ["H", 0.1667, 0.6667, 0.3617], ["H", 0.3333, 0.0, 0.3617], ["H", 0.1667, 0.1667, 0.3617], ["H", 0.3333, 0.5, 0.3617], ["H", 0.5, 0.8333, 0.3617], ["H", 0.5, 0.3333, 0.3617], ["H", 0.6667, 0.6667, 0.3617], ["H", 0.8333, 0.0, 0.3617], ["H", 0.6667, 0.1667, 0.3617], ["H", 0.8333, 0.5, 0.3617], ["H", 0.0, 0.8333, 0.3617], ["H", 0.0, 0.3333, 0.3617], ["Si", 0.0021, 0.5027, 0.0013], ["Si", 0.1698, 0.8337, 0.0005], ["Si", 0.0012, 0.9991, 0.0001], ["Si", 0.1693, 0.3338, 0.0005], ["Si", 0.3345, 0.6675, 0.9997], ["Si", 0.3324, 0.1674, 0.9992], ["Si", 0.4992, 0.5004, 0.9989], ["Si", 0.6678, 0.8355, 0.0], ["Si", 0.5032, 0.0016, 0.0012], ["Si", 0.6709, 0.336, 0.9989], ["Si", 0.8324, 0.6666, 0.9998], ["Si", 0.8393, 0.172, 0.0001], ["C", 0.1692, 0.6683, 0.0148], ["C", 0.3358, 0.0026, 0.0144], ["C", 0.1671, 0.1663, 0.0148], ["C", 0.3353, 0.5016, 0.0141], ["C", 0.501, 0.8338, 0.0149], ["C", 0.5013, 0.3338, 0.013], ["C", 0.6657, 0.6673, 0.0139], ["C", 0.8358, 0.0026, 0.014], ["C", 0.6705, 0.1696, 0.0138], ["C", 0.8341, 0.5013, 0.0148], ["C", 0.001, 0.8322, 0.0141], ["C", 0.0034, 0.3356, 0.0148], ["Si", 0.1672, 0.6671, 0.0583], ["Si", 0.3336, 0.0006, 0.0581], ["Si", 0.1667, 0.1664, 0.0582], ["Si", 0.3341, 0.5006, 0.058], ["Si", 0.4999, 0.8329, 0.0583], ["Si", 0.5001, 0.3333, 0.0575], ["Si", 0.6659, 0.6664, 0.0579], ["Si", 0.8339, 0.0007, 0.058], ["Si", 0.6675, 0.1675, 0.058], ["Si", 0.8331, 0.5001, 0.0582], ["Si", 0.0, 0.8327, 0.058], ["Si", 0.0005, 0.3333, 0.0584], ["C", 0.1667, 0.5, 0.0727], ["C", 0.3333, 0.8333, 0.0727], ["C", 0.1667, 1.0, 0.0727], ["C", 0.3333, 0.3333, 0.0727], ["C", 0.5, 0.6667, 0.0727], ["C", 0.5, 0.1667, 0.0727], ["C", 0.6667, 0.5, 0.0727], ["C", 0.8333, 0.8333, 0.0727], ["C", 0.6667, 1.0, 0.0727], ["C", 0.8333, 0.3333, 0.0727], ["C", 0.0, 0.6667, 0.0727], ["C", 0.0, 0.1667, 0.0727], ["Si", 0.1667, 0.5, 0.1165], ["Si", 0.3333, 0.8333, 0.1165], ["Si", 0.1667, 1.0, 0.1165], ["Si", 0.3333, 0.3333, 0.1165], ["Si", 0.5, 0.6667, 0.1165], ["Si", 0.5, 0.1667, 0.1165], ["Si", 0.6667, 0.5, 0.1165], ["Si", 0.8333, 0.8333, 0.1165], ["Si", 0.6667, 1.0, 0.1165], ["Si", 0.8333, 0.3333, 0.1165], ["Si", 0.0, 0.6667, 0.1165], ["Si", 0.0, 0.1667, 0.1165], ["C", 0.1667, 0.6667, 0.1311], ["C", 0.3333, 0.0, 0.1311], ["C", 0.1667, 0.1667, 0.1311], ["C", 0.3333, 0.5, 0.1311], ["C", 0.5, 0.8333, 0.1311], ["C", 0.5, 0.3333, 0.1311], ["C", 0.6667, 0.6667, 0.1311], ["C", 0.8333, 0.0, 0.1311], ["C", 0.6667, 0.1667, 0.1311], ["C", 0.8333, 0.5, 0.1311], ["C", 0.0, 0.8333, 0.1311], ["C", 0.0, 0.3333, 0.1311], ["Si", 0.1667, 0.6667, 0.1748], ["Si", 0.3333, 0.0, 0.1748], ["Si", 0.1667, 0.1667, 0.1748], ["Si", 0.3333, 0.5, 0.1748], ["Si", 0.5, 0.8333, 0.1748], ["Si", 0.5, 0.3333, 0.1748], ["Si", 0.6667, 0.6667, 0.1748], ["Si", 0.8333, 0.0, 0.1748], ["Si", 0.6667, 0.1667, 0.1748], ["Si", 0.8333, 0.5, 0.1748], ["Si", 0.0, 0.8333, 0.1748], ["Si", 0.0, 0.3333, 0.1748], ["C", 1.0, 0.5, 0.1892], ["C", 0.1667, 0.8333, 0.1892], ["C", 0.0, 0.0, 0.1892], ["C", 0.1667, 0.3333, 0.1892], ["C", 0.3333, 0.6667, 0.1892], ["C", 0.3333, 0.1667, 0.1892], ["C", 0.5, 0.5, 0.1892], ["C", 0.6667, 0.8333, 0.1892], ["C", 0.5, 1.0, 0.1892], ["C", 0.6667, 0.3333, 0.1892], ["C", 0.8333, 0.6667, 0.1892], ["C", 0.8333, 0.1667, 0.1892], ["Si", 1.0, 0.5, 0.233], ["Si", 0.1667, 0.8333, 0.233], ["Si", 0.0, 0.0, 0.233], ["Si", 0.1667, 0.3333, 0.233], ["Si", 0.3333, 0.6667, 0.233], ["Si", 0.3333, 0.1667, 0.233], ["Si", 0.5, 0.5, 0.233], ["Si", 0.6667, 0.8333, 0.233], ["Si", 0.5, 1.0, 0.233], ["Si", 0.6667, 0.3333, 0.233], ["Si", 0.8333, 0.6667, 0.233], ["Si", 0.8333, 0.1667, 0.233], ["C", 0.1667, 0.6667, 0.2476], ["C", 0.3333, 0.0, 0.2476], ["C", 0.1667, 0.1667, 0.2476], ["C", 0.3333, 0.5, 0.2476], ["C", 0.5, 0.8333, 0.2476], ["C", 0.5, 0.3333, 0.2476], ["C", 0.6667, 0.6667, 0.2476], ["C", 0.8333, 0.0, 0.2476], ["C", 0.6667, 0.1667, 0.2476], ["C", 0.8333, 0.5, 0.2476], ["C", 0.0, 0.8333, 0.2476], ["C", 0.0, 0.3333, 0.2476], ["H", 0.1667, 0.6667, 0.2724], ["H", 0.3333, 0.0, 0.2724], ["H", 0.1667, 0.1667, 0.2724], ["H", 0.3333, 0.5, 0.2724], ["H", 0.5, 0.8333, 0.2724], ["H", 0.5, 0.3333, 0.2724], ["H", 0.6667, 0.6667, 0.2724], ["H", 0.8333, 0.0, 0.2724], ["H", 0.6667, 0.1667, 0.2724], ["H", 0.8333, 0.5, 0.2724], ["H", 0.0, 0.8333, 0.2724], ["H", 0.0, 0.3333, 0.2724], ["Hf", 0.3235, 0.1972, 0.806], ["O", 0.8404, 0.6762, 0.6709], ["O", 0.9489, 0.1118, 0.8391], ["O", 0.1589, 0.8265, 0.6743], ["O", 0.778, 0.1947, 0.9035], ["Hf", 0.778, 0.5004, 0.7013], ["O", 0.8677, 0.9849, 0.9019], ["O", 0.1869, 0.8453, 0.9621], ["O", 0.01, 0.496, 0.8037], ["Hf", 0.1535, 0.8262, 0.7202], ["O", 0.1218, 0.05, 0.7854], ["O", 0.2381, 0.6929, 0.8771], ["O", 0.2936, 0.0487, 0.7214], ["O", 0.1146, 0.4165, 0.9114], ["Hf", 0.2987, 0.4615, 0.7612], ["O", 0.4888, 0.3785, 0.9066], ["O", 0.4397, 0.403, 0.7814], ["O", 0.0563, 0.7252, 0.8391], ["O", 0.6734, 0.8744, 0.7284], ["O", 0.7109, 0.6393, 0.7198], ["O", 0.5936, 0.9404, 0.7845], ["O", 0.3414, 0.8073, 0.7313], ["O", 0.6636, 0.3249, 0.6707], ["Hf", 0.4753, 0.7683, 0.7044], ["O", 0.8338, 0.9519, 0.7798], ["O", 0.8487, 0.184, 0.9611], ["O", 0.445, 0.3403, 0.8379], ["O", 0.9793, 0.4806, 0.6724], ["Hf", 0.9669, 0.2945, 0.8234], ["Hf", 0.8837, 0.6591, 0.8746], ["Hf", 0.639, 0.0848, 0.8685], ["Hf", 0.5253, 0.5023, 0.8688], ["O", 0.5082, 0.9978, 0.9632], ["Hf", 0.2606, 0.9059, 0.8657], ["O", 0.1777, 0.1635, 0.9049], ["Hf", 0.5006, 0.1661, 0.7041], ["O", 0.4957, 0.4905, 0.9599], ["O", 0.1872, 0.0264, 0.84], ["Be", 0.5391, 0.5139, 0.7092], ["O", 0.8261, 0.3479, 0.7226], ["Be", 0.2096, 0.5218, 0.884], ["O", 0.4982, 0.0046, 0.6744], ["Be", 0.6985, 0.9278, 0.7612], ["O", 0.1236, 0.4413, 0.8515], ["O", 0.145, 0.3054, 0.6738], ["Hf", 0.9475, 0.4683, 0.7589], ["O", 0.337, 0.671, 0.6715], ["Hf", 0.6729, 0.5013, 0.935], ["O", 0.6367, 0.9181, 0.8497], ["Hf", 0.653, 0.1762, 0.7829], ["Hf", 0.0204, 0.0309, 0.8722], ["O", 0.0197, 0.9155, 0.7237], ["O", 0.7305, 0.3914, 0.7797], ["O", 0.7307, 0.5166, 0.8449], ["O", 0.1449, 0.3117, 0.7951], ["Hf", 0.9726, 0.3101, 0.6982], ["Hf", 0.8195, 0.8403, 0.7029], ["O", 0.001, 0.5011, 0.964], ["Hf", 0.0148, 0.1437, 0.7653], ["O", 0.1799, 0.3341, 0.9632], ["O", 0.8755, 0.2308, 0.7771], ["Hf", 0.2943, 0.3648, 0.9255], ["Hf", 0.9261, 0.3751, 0.9284], ["O", 0.157, 0.8128, 0.7733], ["O", 0.3309, 0.1752, 0.6717], ["O", 0.8281, 0.1653, 0.6706], ["O", 0.9689, 0.6255, 0.7295], ["O", 0.6825, 0.348, 0.9604], ["O", 0.3079, 0.6413, 0.7878], ["Hf", 0.0278, 0.8455, 0.8036], ["O", 0.6589, 0.8255, 0.6717], ["O", 0.3286, 0.8459, 0.8245], ["O", 0.6732, 0.8494, 0.9624], ["O", 0.7075, 0.6411, 0.8956], ["O", 0.5727, 0.1101, 0.7408], ["O", 0.9899, 0.992, 0.6706], ["O", 0.0497, 0.864, 0.8925], ["O", 0.5643, 0.3742, 0.7182], ["Hf", 0.6533, 0.5121, 0.8023], ["O", 0.5117, 0.5084, 0.6733], ["Hf", 0.1598, 0.1263, 0.7022], ["O", 0.9594, 0.1262, 0.7203], ["O", 0.1012, 0.434, 0.7399], ["Hf", 0.379, 0.8455, 0.9349], ["O", 0.888, 0.8412, 0.8438], ["O", 0.4577, 0.0742, 0.8621], ["O", 0.814, 0.6558, 0.9622], ["Hf", 0.1854, 0.6301, 0.829], ["Hf", 0.3718, 0.8596, 0.7792], ["O", 0.0066, 0.9903, 0.9623], ["O", 0.3157, 0.1607, 0.9607], ["O", 0.2177, 0.26, 0.7394], ["Hf", 0.7431, 0.0054, 0.9315], ["O", 0.5857, 0.6448, 0.8255], ["O", 0.5554, 0.9222, 0.9075], ["O", 0.4361, 0.5813, 0.7267], ["O", 0.3057, 0.9555, 0.9109], ["O", 0.7472, 0.2128, 0.8305], ["Hf", 0.7272, 0.8557, 0.8215], ["O", 0.8614, 0.5081, 0.9064], ["Hf", 0.1617, 0.9962, 0.9357], ["O", 0.4375, 0.1044, 0.7936], ["O", 0.3368, 0.6769, 0.9617], ["O", 0.8308, 0.6946, 0.7902], ["O", 0.3586, 0.5138, 0.8879]]}, "definitions": "The barrier for holes is the channel's valence edge less the insulator's, and that for electrons is the insulator's conduction edge less the channel's. By our own rule, the glass's valence edge passes over one filled level for every 20 anions, which in oxides usually puts it 0.2 to 0.7 eV under the highest, and with nitrogen can put it further. Its conduction edge passes over up to as many empty levels that are spread over fewer than ten atoms.", "run_times": ["r²SCAN and HSE06 on the channel's crystal (8 atoms): 8 s on 16 vCPUs (Intel Xeon).", "melt, quench and vibrations of the glass with PET-MAD, 6 runs (104 atoms): 2,281 to 2,843 s each on 4 vCPUs (AMD EPYC).", "r²SCAN relaxation of the glass in the DFT code, 6 runs (104 atoms): 133 to 531 s each on 16 vCPUs (AMD EPYC).", "levels of the glass in the DFT code, once with HSE06 and twice with dielectric-dependent PBE0, 6 runs (104 atoms): 481 to 760 s each on 16 vCPUs (AMD EPYC).", "melt and quench of the insulator on the channel with PET-MAD, 10 runs (273 atoms): 1,075 to 2,692 s each on 16 vCPUs (AMD EPYC).", "r²SCAN relaxation of the stack in the DFT code, 10 runs (369 atoms): 225 to 650 s each on 16 vCPUs (AMD EPYC, Intel Xeon)."]}